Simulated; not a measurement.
{"material": "amorphous SiO₂/largely crystalline HfO₂ with an oxide layer of 75% P and 25% La", "family": "dipole layers between amorphous silica and largely crystalline hafnia", "design": {"dopant": "La", "codopant": "P", "share": 75}, "added_cations_1e14_per_cm2": {"La": 1.81, "P": 5.44}, "method": "Learned potentials made this structure. NEP89 quenched the two films, and PET-MAD relaxed them, and then, with every mass set to 25 u, melted the middle of the stack at 5000 K, held it at 3200 K for 4.5 ps, cooled it to 1400 K in 9 ps and then to 100 K, and relaxed it. r²SCAN at 500 eV (PAW, Γ point, dipole correction) then relaxed it for up to 12 steps, towards 0.12 eV/Å. Atoms tagged 0 stayed where the potentials put them, and those tagged 2 moved as one body. The undoped stacks' and crystalline oxides' values were calculated beforehand in the DFT code, with the same PAW files. A threshold shift is the vacuum step of a blank, which is the same stack with a layer of HfO₂, less this stack's. In trials with P alone, no chain of bonds joined the silica to the hafnia in 3 of 16 cells. The shift of such a cell is that of two separate faces with the oxide between them, and not of a bonded gate stack.", "check_against_measurements": "This method missed its check: for six elements, differences between mean shifts were 0.32 V off, where 0.25 was allowed and predicting no change gives 0.44. That supports a large change's direction, and not its size. The other quantities are unchecked. No measured shift was compared for P.", "limits": "There is no silicon channel, gate metal or fixed charge, and the layer was put at the interface by hand. The potentials have no explicit long-range electrostatics. PET-MAD's energies favour large dipoles more than r²SCAN's do, so it probably exaggerates differences between layers. The slab's free faces can set its gap. The melt's height is fixed by an assumed volume for each oxide, which the added thickness mostly repeats.", "note": "This is one small glass. Its step scatters from glass to glass by 0.6 to 1.2 V, depending on the layer, so only the mean of many is a prediction. A state's shares are as the DFT code divides it among the atoms, and another division would give other shares.", "zero_of_the_shifts": "The blank only adds HfO₂ to HfO₂, which should shift nothing, yet its vacuum step lies 0.26 ± 0.05 V from that of the stack with no layer, for an unknown cause. So the zero of these shifts is unsure by about that much, and those from the blank were mostly more negative than the measured ones.", "threshold_shift_of_all_cells_V": {"mean": -0.51, "standard_error": 0.103, "cells": 127, "mean_from_the_stack_with_no_layer": -0.246}, "r2SCAN": {"vacuum_step_hafnia_less_silica_eV": -2.669, "slab_gap_eV": 2.819, "highest_filled_state_shares": {"O": 0.94, "Si": 0.03, "Hf": 0.0, "P": 0.0, "La": 0.03}, "lowest_empty_state_shares": {"O": 0.37, "Si": 0.0, "Hf": 0.62, "P": 0.0, "La": 0.0}, "threshold_shift_V": 1.11, "largest_force_left_eV_per_angstrom": 0.724, "dopants": {"La": {"effective_coordination_number": 3.65, "oxygen_bond_angstrom": 2.324, "share_of_its_oxygens_on_Si": 0.88, "share_of_its_oxygens_on_Hf": 0.0}, "P": {"effective_coordination_number": 3.95, "oxygen_bond_angstrom": 1.536, "share_of_its_oxygens_on_Si": 0.12, "share_of_its_oxygens_on_Hf": 0.83}}, "Si_O_Si_bridges": 40, "oxygens_on_one_Si": 16, "O_O_bonds": 0}, "structure_from_the_learned_potentials": {"cell_angstrom": [10.5, 10.5, 30.0], "elements": "O O Si O O O O Si Si O O Si O O O Si O O Si Si Si O O Si O O O Si O O Si Si O O O O O Si Si O O O Si Si O O Si O O Si O O O O O O O O O Si O Si Si O O O O Si Si O O Si O Hf O Hf O Hf Hf O O Hf Hf O O O O Hf O O O O O O O Hf O Hf O Hf O Hf O O Hf O O Hf O O O Hf O Hf O O O O O Hf O O O Hf O O O O Hf Hf O Hf Hf Hf O O O Hf O O O O O Hf O O O O O O O P O O P O La O O P P P O O O O O La P O", "tags": "01110100010100111001001000001100110001001010111011101010000110101111011111221112112122221122211211111212211122222222111112111212122112122221122211111111111111111111111111", "positions_angstrom": [[2.293, 9.936, 7.115], [6.935, 0.267, 10.423], [1.421, 9.222, 10.81], [2.019, 5.801, 14.792], [10.026, 10.475, 7.321], [9.123, 10.161, 11.76], [7.614, 9.796, 6.012], [3.198, 8.731, 6.521], [0.568, 2.601, 8.588], [3.355, 3.763, 15.615], [9.346, 1.275, 5.224], [4.063, 3.518, 17.06], [1.461, 1.271, 8.596], [9.196, 4.045, 5.355], [3.986, 4.691, 13.086], [5.146, 5.515, 9.337], [0.806, 9.363, 9.316], [6.15, 9.936, 8.167], [1.002, 10.329, 8.015], [5.448, 4.615, 12.231], [3.392, 6.002, 7.397], [3.493, 7.612, 7.674], [5.084, 6.926, 10.189], [0.441, 7.893, 5.721], [5.853, 1.203, 6.206], [0.282, 7.858, 7.362], [1.754, 5.787, 7.464], [6.083, 5.442, 6.663], [1.735, 0.357, 11.321], [4.312, 0.569, 9.91], [0.398, 6.431, 8.173], [9.341, 2.633, 6.144], [5.277, 4.422, 10.583], [4.071, 0.439, 12.528], [2.081, 8.043, 5.449], [0.166, 2.857, 7.046], [4.703, 9.292, 6.039], [0.464, 4.342, 10.232], [6.062, 10.117, 6.551], [10.09, 9.16, 5.14], [3.662, 7.28, 17.088], [6.029, 2.026, 8.666], [2.544, 3.394, 19.816], [9.2, 10.286, 5.915], [6.818, 10.357, 12.969], [1.612, 3.721, 9.253], [7.55, 9.894, 11.634], [9.614, 5.577, 7.577], [8.801, 2.332, 13.478], [3.455, 5.026, 14.582], [9.91, 3.106, 9.676], [6.267, 6.156, 8.106], [4.643, 5.995, 15.212], [4.55, 5.86, 6.196], [0.629, 8.312, 11.809], [10.116, 6.56, 5.209], [7.469, 5.895, 5.89], [5.995, 3.833, 6.667], [8.076, 2.392, 7.124], [5.824, 0.56, 9.325], [3.042, 8.975, 10.735], [9.087, 5.544, 6.0], [7.833, 3.61, 13.717], [3.85, 4.76, 8.367], [4.976, 8.317, 12.551], [6.226, 6.833, 16.938], [8.497, 4.964, 13.255], [5.84, 7.431, 11.564], [6.465, 2.39, 7.149], [6.358, 3.484, 12.925], [0.276, 6.008, 9.737], [3.416, 0.024, 11.151], [7.554, 2.189, 20.757], [4.519, 0.544, 20.686], [4.697, 0.535, 22.851], [8.189, 1.797, 24.43], [1.181, 4.24, 19.567], [10.024, 5.118, 18.497], [3.198, 8.486, 18.73], [6.435, 2.948, 24.859], [2.611, 1.892, 20.515], [8.578, 6.769, 20.98], [9.935, 4.383, 23.328], [7.47, 3.642, 15.351], [4.696, 5.785, 22.845], [9.942, 0.506, 24.804], [1.186, 0.54, 22.846], [4.691, 7.044, 24.427], [4.936, 7.353, 19.169], [9.372, 3.092, 17.844], [9.945, 8.198, 24.857], [8.192, 8.513, 23.044], [4.694, 8.512, 23.038], [6.524, 6.967, 20.92], [8.328, 6.25, 18.892], [4.69, 1.797, 24.43], [6.276, 10.115, 21.184], [4.731, 6.11, 20.745], [0.057, 0.99, 17.214], [7.217, 2.607, 16.921], [3.876, 0.529, 15.233], [1.187, 1.798, 24.429], [10.314, 7.557, 21.328], [1.186, 3.264, 23.037], [1.188, 7.048, 24.424], [2.938, 7.163, 20.511], [0.164, 1.755, 19.593], [6.866, 7.717, 18.756], [6.446, 0.507, 24.802], [4.689, 3.259, 23.035], [2.938, 5.755, 24.789], [9.942, 9.635, 23.33], [8.185, 5.79, 22.846], [2.938, 4.378, 23.325], [8.187, 3.263, 23.039], [1.181, 5.788, 22.844], [1.242, 9.51, 18.978], [5.207, 2.326, 20.016], [6.945, 3.616, 18.765], [1.135, 6.225, 20.733], [4.348, 9.994, 19.053], [2.939, 8.195, 24.855], [6.23, 4.354, 21.054], [5.118, 9.817, 13.817], [9.732, 5.078, 20.812], [6.44, 5.755, 24.803], [2.914, 9.856, 21.233], [6.439, 8.197, 24.86], [0.5, 9.493, 16.946], [6.445, 9.63, 23.333], [8.197, 0.54, 22.848], [1.216, 0.281, 20.61], [8.124, 0.142, 20.596], [6.438, 4.382, 23.329], [5.275, 2.503, 16.919], [9.937, 2.949, 24.857], [2.939, 0.506, 24.797], [8.191, 7.045, 24.431], [2.938, 2.947, 24.855], [7.277, 8.245, 11.322], [9.94, 10.192, 21.265], [1.191, 8.515, 23.033], [9.936, 5.756, 24.799], [2.942, 9.631, 23.33], [3.375, 8.75, 14.651], [6.609, 9.192, 15.283], [1.323, 10.261, 15.114], [0.624, 6.663, 18.874], [3.113, 3.16, 18.305], [9.002, 9.275, 16.356], [8.192, 8.704, 19.947], [0.718, 6.353, 15.537], [1.017, 7.623, 16.354], [0.198, 5.29, 16.538], [9.815, 1.692, 18.335], [10.252, 6.715, 14.465], [10.361, 0.944, 12.967], [7.574, 0.812, 16.158], [2.633, 9.644, 16.968], [6.526, 3.116, 20.14], [4.813, 6.364, 16.712], [2.845, 9.936, 15.43], [4.634, 5.023, 17.525], [6.908, 9.437, 17.713], [3.26, 4.474, 20.907], [6.192, 6.052, 12.347], [8.516, 0.927, 18.679], [9.681, 6.515, 12.251], [7.517, 9.773, 16.335], [0.434, 4.526, 11.786]]}, "structure_after_r2SCAN": {"cell_angstrom": [10.5, 10.5, 30.0], "elements": "O O Si O O O O Si Si O O Si O O O Si O O Si Si Si O O Si O O O Si O O Si Si O O O O O Si Si O O O Si Si O O Si O O Si O O O O O O O O O Si O Si Si O O O O Si Si O O Si O Hf O Hf O Hf Hf O O Hf Hf O O O O Hf O O O O O O O Hf O Hf O Hf O Hf O O Hf O O Hf O O O Hf O Hf O O O O O Hf O O O Hf O O O O Hf Hf O Hf Hf Hf O O O Hf O O O O O Hf O O O O O O O P O O P O La O O P P P O O O O O La P O", "tags": "01110100010100111001001000001100110001001010111011101010000110101111011111221112112122221122211211111212211122222222111112111212122112122221122211111111111111111111111111", "positions_angstrom": [[2.293, 9.936, 7.115], [6.698, 0.31, 10.499], [1.466, 9.251, 10.848], [2.749, 5.756, 14.722], [10.026, 10.475, 7.321], [9.275, 10.451, 10.96], [7.614, 9.796, 6.012], [3.198, 8.731, 6.521], [0.568, 2.601, 8.588], [4.074, 3.68, 15.462], [9.346, 1.275, 5.224], [4.706, 3.408, 16.935], [1.461, 1.271, 8.596], [9.196, 4.045, 5.355], [4.623, 4.765, 12.946], [5.197, 5.466, 9.285], [0.929, 9.351, 9.327], [6.15, 9.936, 8.167], [1.002, 10.329, 8.015], [6.004, 4.591, 12.01], [3.392, 6.002, 7.397], [3.493, 7.612, 7.674], [5.11, 6.839, 10.194], [0.441, 7.893, 5.721], [5.853, 1.203, 6.206], [0.282, 7.858, 7.362], [1.754, 5.787, 7.464], [6.083, 5.442, 6.663], [1.901, 0.335, 11.42], [4.189, 0.49, 9.798], [0.398, 6.431, 8.173], [9.341, 2.633, 6.144], [5.579, 4.336, 10.43], [4.495, 0.163, 12.412], [2.081, 8.043, 5.449], [0.166, 2.857, 7.046], [4.703, 9.292, 6.039], [0.453, 4.356, 10.202], [6.062, 10.117, 6.551], [10.09, 9.16, 5.14], [4.399, 7.156, 16.994], [6.029, 2.026, 8.666], [3.134, 3.313, 19.657], [9.2, 10.286, 5.915], [7.52, 10.111, 12.832], [1.619, 3.717, 9.261], [7.793, 9.904, 11.236], [9.614, 5.577, 7.577], [9.231, 2.395, 13.498], [4.163, 4.985, 14.474], [9.887, 3.166, 9.624], [6.267, 6.156, 8.106], [5.391, 5.893, 15.114], [4.55, 5.86, 6.196], [0.506, 8.555, 11.888], [10.116, 6.56, 5.209], [7.469, 5.895, 5.89], [5.995, 3.833, 6.667], [8.076, 2.392, 7.124], [5.722, 0.565, 9.281], [3.062, 8.846, 10.881], [9.087, 5.544, 6.0], [8.244, 3.633, 13.787], [3.85, 4.76, 8.367], [5.519, 8.109, 12.526], [6.962, 6.679, 16.877], [8.826, 5.098, 13.698], [6.208, 7.37, 11.298], [6.465, 2.39, 7.149], [6.914, 3.5, 12.762], [0.285, 6.031, 9.738], [3.532, -0.092, 11.169], [8.159, 2.127, 20.681], [5.174, 0.472, 20.561], [5.36, 0.526, 22.745], [8.852, 1.788, 24.324], [1.714, 4.068, 19.426], [10.767, 5.041, 18.174], [3.877, 8.378, 18.605], [7.098, 2.939, 24.753], [3.215, 1.811, 20.33], [9.338, 6.671, 20.88], [10.598, 4.374, 23.222], [7.746, 3.493, 15.377], [5.36, 5.776, 22.74], [10.605, 0.497, 24.698], [1.849, 0.531, 22.74], [5.354, 7.035, 24.321], [5.638, 7.312, 19.07], [10.032, 3.03, 17.69], [10.608, 8.189, 24.751], [8.856, 8.504, 22.938], [5.357, 8.503, 22.932], [7.252, 6.865, 20.759], [9.141, 6.153, 18.81], [5.353, 1.788, 24.324], [6.944, 10.072, 21.072], [5.418, 6.062, 20.635], [0.62, 0.868, 17.098], [7.764, 2.374, 16.894], [4.546, 0.401, 15.126], [1.85, 1.788, 24.323], [11.08, 7.498, 21.047], [1.849, 3.255, 22.931], [1.851, 7.039, 24.318], [3.636, 7.101, 20.424], [0.682, 1.594, 19.487], [7.594, 7.593, 18.66], [7.109, 0.498, 24.696], [5.352, 3.25, 22.929], [3.602, 5.746, 24.683], [10.605, 9.626, 23.224], [8.848, 5.781, 22.741], [3.601, 4.369, 23.219], [8.85, 3.254, 22.933], [1.844, 5.779, 22.738], [1.901, 9.424, 18.855], [5.811, 2.289, 19.931], [7.573, 3.532, 18.669], [1.845, 6.055, 20.59], [4.997, 9.918, 18.949], [3.602, 8.186, 24.749], [6.861, 4.301, 20.947], [5.719, 9.672, 13.671], [10.486, 4.984, 20.997], [7.103, 5.746, 24.697], [3.574, 9.824, 21.143], [7.102, 8.188, 24.754], [1.16, 9.403, 16.802], [7.108, 9.621, 23.227], [8.86, 0.53, 22.742], [1.851, 0.174, 20.463], [8.79, 0.089, 20.458], [7.101, 4.373, 23.224], [5.826, 2.289, 16.94], [10.6, 2.94, 24.751], [3.602, 0.497, 24.691], [8.854, 7.036, 24.325], [3.601, 2.938, 24.749], [7.516, 8.287, 10.841], [10.587, 10.121, 21.174], [1.854, 8.506, 22.927], [10.599, 5.747, 24.693], [3.605, 9.622, 23.224], [4.031, 8.605, 14.59], [7.219, 9.007, 15.153], [1.998, 10.132, 15.044], [1.451, 6.475, 18.688], [3.67, 3.142, 18.135], [9.636, 9.139, 16.176], [8.878, 8.665, 19.822], [1.4, 6.322, 15.31], [1.658, 7.532, 16.228], [0.809, 5.221, 16.255], [10.389, 1.616, 18.191], [11.025, 6.73, 14.197], [10.253, 0.535, 12.897], [8.164, 0.644, 15.969], [3.311, 9.526, 16.881], [7.146, 3.053, 20.044], [5.548, 6.233, 16.615], [3.517, 9.812, 15.34], [5.341, 4.885, 17.411], [7.578, 9.294, 17.588], [3.826, 4.43, 20.736], [6.899, 5.981, 11.882], [9.014, 0.943, 18.5], [9.728, 6.493, 12.253], [8.14, 9.607, 16.181], [0.415, 4.552, 11.754]]}, "run_times": ["melt and quench of 2 cells with the learned potential PET-MAD, 64 runs (170 atoms): 2,454 to 5,757 s each on 4 vCPUs (AMD EPYC, Intel Xeon).", "r²SCAN relaxation, 128 runs (170 atoms): 108 to 1,222 s each on 16 vCPUs (AMD EPYC, Intel Xeon).", "HSE06 single point, 4 runs (170 atoms): 408 to 921 s each on 16 vCPUs (AMD EPYC, Intel Xeon)."]}